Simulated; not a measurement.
{"material": "amorphous Al₀.₆Sc₀.₄O₀.₉₁N₀.₃₉ on monolayer WSe₂", "family": "amorphous insulators on monolayer channels", "design": {"channel": "WSe2", "host": "Al", "guest": "Sc", "share": 0.4, "nitrogen": 0.3}, "what": "one periodic stack of amorphous Al₀.₆Sc₀.₄O₀.₉₁N₀.₃₉ and monolayer WSe₂, with two interfaces", "formula": "Al36Sc24W12H8N24O58Se24", "method": "A stack is periodic, with one perfect trigonal prismatic sheet of 12 formula units between the two faces of a film of the insulator. The film was melted and quenched alone by the learned potential PET-MAD, with every mass set to 25 u, and four hydrogens on each face, which extra anions balance (two H₂O in an oxide). Restraints kept it within 21 Å, the anions apart, and each hydrogen on an anion near its face. That potential, with D3's dispersion, laid the sheet on the film and set the stack's height. Then r²SCAN+rVV10 relaxed its atoms for up to about eight steps at Γ, and r²SCAN at one other k-point lined up the sheet and the film's middle by the potentials at their atoms. The insulator's edges are medians over 6 cells of the glass alone, which PET-MAD quenched and r²SCAN relaxed. They are from PBE0 with 1/ε∞ of exact exchange, in one snapshot of PET-MAD's zero-point and 300 K vibrations. The sheet is cut from the 2H crystal, as r²SCAN+rVV10 relaxes that. Its edges are the free sheet's in HSE06, each moved as spin–orbit coupling moves r²SCAN's. The code is our DFT code, but for the crystal, the spin–orbit shifts and the glass's ε∞, which are VASP's.", "check_against_measurements": {"summary": "This method failed its check, against 20 barriers for holes by photoemission on MoS₂ and WS₂ of one or more layers. A change of insulator was 1.31 eV off (root mean square), where 0.5 was allowed and predicting no change gives 1.28. The values were 1.0 eV off, and the worst, one each of TiO₂ and ZnO, 2.5 eV. Three changes of channel on silica were 0.95 eV off, against 0.57. Six conduction edges by internal photoemission were from 0.4 eV too low to 1.4 eV too high. These figures are from before hydrogen was tethered to the anions in the melt. The channel's gap, which the barrier for electrons subtracts, is unchecked, as are the density, the permittivity and the bonds.", "properties": {}}, "caveats": ["The barriers rest on the dipoles of the film's faces, which the potential and the assumed amount of hydrogen set, and the standard errors leave that out. The potential feels no long-range field, and nothing keeps a film unpolarised. So a stack's barriers are for the film's middle, between faces whose own can differ by 2 eV. An insulator that is grown on a sheet may meet it quite differently, and its screening of the sheet's gap isn't included.", "A stack has a gap if r²SCAN gives it over 0.3 eV at its one k-point. The others are averaged in, and the mean is unsound if they are the majority.", "By our own rule, a cell is partly crystallised if its cations' strongest Bragg peak is over half a perfect crystal's. Glassy ones have 0.15 to 0.4 of it, and some lie between.", "The hybrid's gaps of these glasses can miss those of real films by about 2 eV either way. Silica's is 9.9 eV against a measured 8.9 (Afanas'ev and Stesmans, 2000).", "The quick quench leaves defects in some films, such as molecules of water, or silicon with under four anions."], "this_stack": {"electron_barrier_ev": 1.762, "hole_barrier_ev": 1.318, "r2scan_gap_at_one_k_point_ev": 0.846}, "mean_of_all_stacks": {"electron_barrier_ev": 1.585, "hole_barrier_ev": 1.494, "percent_with_a_gap": 100.0}, "partly_crystallised": false, "strongest_bragg_peak_of_the_cations": 0.218, "closest_pair_across_without_hydrogen": {"atoms": "Se–N", "angstrom": 3.1}, "hydrogens_on_no_anion": 0, "oxygens_with_two_or_more_hydrogens": 0, "quench_ps": 13.8, "structure_from_learned_potential": {"lattice_angstrom": [[11.424, 0.0, 0.0], [-5.712, 9.894, 0.0], [0.0, 0.0, 25.388]], "sites_fractional": [["W", 0.168, 0.6702, 0.0598], ["Se", 0.8371, 0.3387, 0.9961], ["Se", 0.8358, 0.3376, 0.1263], ["W", 0.336, 0.0052, 0.0604], ["Se", 0.0017, 0.6713, 0.9948], ["Se", 0.0031, 0.6714, 0.1263], ["W", 0.169, 0.171, 0.0606], ["Se", 0.8364, 0.8376, 0.9948], ["Se", 0.8356, 0.8381, 0.1261], ["W", 0.3363, 0.5048, 0.0601], ["Se", 0.0032, 0.1715, 0.9947], ["Se", 0.0024, 0.1708, 0.1262], ["W", 0.5025, 0.8376, 0.0598], ["Se", 0.169, 0.5038, 0.9945], ["Se", 0.1699, 0.5051, 0.1258], ["W", 0.5028, 0.3384, 0.0601], ["Se", 0.169, 0.0044, 0.995], ["Se", 0.1699, 0.0049, 0.1264], ["W", 0.6692, 0.6714, 0.0604], ["Se", 0.3356, 0.3373, 0.9947], ["Se", 0.3362, 0.3382, 0.1258], ["W", 0.837, 0.0048, 0.06], ["Se", 0.5032, 0.6713, 0.9944], ["Se", 0.5023, 0.6718, 0.1258], ["W", 0.6688, 0.1716, 0.0605], ["Se", 0.3355, 0.838, 0.9946], ["Se", 0.3344, 0.8364, 0.1246], ["W", 0.8361, 0.5053, 0.0609], ["Se", 0.5029, 0.1716, 0.9947], ["Se", 0.5023, 0.1717, 0.1256], ["W", 0.0027, 0.838, 0.0607], ["Se", 0.6701, 0.5049, 0.9948], ["Se", 0.6685, 0.5044, 0.1261], ["W", 0.0033, 0.3377, 0.0607], ["Se", 0.6698, 0.0056, 0.9945], ["Se", 0.6703, 0.0046, 0.1249], ["O", 0.8611, 0.5109, 0.535], ["Sc", 0.3418, 0.2333, 0.4698], ["O", 0.2073, 0.0163, 0.4769], ["N", 0.9422, 0.809, 0.3602], ["Al", 0.7933, 0.0973, 0.3633], ["O", 0.1189, 0.6035, 0.5392], ["O", 0.2352, 0.266, 0.6472], ["O", 0.0561, 0.7544, 0.7192], ["Al", 0.8563, 0.3055, 0.6145], ["O", 0.4363, 0.4031, 0.7303], ["N", 0.6086, 0.9964, 0.3964], ["N", 0.182, 0.656, 0.7821], ["N", 0.1239, 0.0535, 0.2843], ["Sc", 0.2947, 0.484, 0.4918], ["N", 0.7262, 0.2803, 0.8686], ["O", 0.7673, 0.3921, 0.6371], ["Al", 0.9069, 0.8954, 0.5916], ["Al", 0.2142, 0.8601, 0.4736], ["O", 0.7341, 0.5583, 0.7118], ["Al", 0.1928, 0.0614, 0.7887], ["O", 0.8995, 0.6171, 0.806], ["Sc", 0.6409, 0.9931, 0.603], ["O", 0.1103, 0.4363, 0.448], ["Sc", 0.0639, 0.9749, 0.419], ["Sc", 0.3571, 0.8535, 0.7853], ["Al", 0.3684, 0.953, 0.2734], ["N", 0.4357, 0.4614, 0.4489], ["N", 0.6815, 0.305, 0.7534], ["Sc", 0.4256, 0.0014, 0.3827], ["O", 0.1841, 0.1835, 0.4053], ["N", 0.7059, 0.0287, 0.2989], ["O", 0.4118, 0.8892, 0.7139], ["Al", 0.8481, 0.9536, 0.7994], ["O", 0.8046, 0.0657, 0.7671], ["O", 0.3739, 0.4815, 0.5719], ["Al", 0.6359, 0.1164, 0.2632], ["O", 0.2701, 0.5055, 0.3652], ["O", 0.8975, 0.1383, 0.506], ["Al", 0.1042, 0.0542, 0.6614], ["Sc", 0.4418, 0.5212, 0.369], ["Sc", 0.4114, 0.401, 0.8082], ["O", 0.8872, 0.0269, 0.3982], ["O", 0.212, 0.9723, 0.3697], ["Al", 0.7648, 0.631, 0.7769], ["Al", 0.7499, 0.8075, 0.6914], ["O", 0.2763, 0.8831, 0.5403], ["Al", 0.5686, 0.297, 0.3143], ["O", 0.3661, 0.1985, 0.8085], ["Al", 0.7897, 0.4396, 0.7042], ["O", 0.1666, 0.2755, 0.5047], ["Al", 0.9268, 0.667, 0.4018], ["N", 0.9366, 0.2747, 0.8248], ["Al", 0.368, 0.3337, 0.5946], ["Al", 0.5651, 0.8771, 0.3346], ["N", 0.9269, 0.8874, 0.664], ["O", 0.1776, 0.828, 0.2767], ["N", 0.0199, 0.3159, 0.606], ["O", 0.2158, 0.3805, 0.7912], ["O", 0.1924, 0.1196, 0.724], ["N", 0.7706, 0.6406, 0.4408], ["Sc", 0.5848, 0.2078, 0.6621], ["N", 0.9773, 0.7967, 0.564], ["O", 0.9953, 0.6333, 0.6352], ["O", 0.4942, 0.8004, 0.605], ["O", 0.4238, 0.5557, 0.8605], ["Al", 0.0897, 0.8893, 0.3175], ["O", 0.5166, 0.0439, 0.8096], ["Al", 0.5678, 0.5027, 0.6826], ["N", 0.3873, 0.8314, 0.3187], ["O", 0.6489, 0.5757, 0.544], ["Sc", 0.4372, 0.7297, 0.6803], ["O", 0.1877, 0.9061, 0.8029], ["O", 0.4276, 0.1389, 0.7132], ["O", 0.7566, 0.1737, 0.6612], ["O", 0.5835, 0.732, 0.3546], ["O", 0.092, 0.5377, 0.3068], ["O", 0.7134, 0.9159, 0.8473], ["Sc", 0.8674, 0.3956, 0.3322], ["N", 0.0387, 0.7369, 0.4617], ["O", 0.9199, 0.9125, 0.4803], ["Al", 0.9018, 0.7493, 0.4952], ["N", 0.943, 0.2794, 0.3661], ["N", 0.7686, 0.7918, 0.766], ["O", 0.7725, 0.2844, 0.4587], ["Sc", 0.1074, 0.6133, 0.6934], ["O", 0.7574, 0.884, 0.5678], ["Al", 0.7542, 0.1689, 0.505], ["Al", 0.5097, 0.1805, 0.7769], ["O", 0.4059, 0.6862, 0.5107], ["O", 0.663, 0.809, 0.4621], ["Sc", 0.0323, 0.2259, 0.4292], ["N", 0.9673, 0.5323, 0.3912], ["Sc", 0.3039, 0.735, 0.5634], ["O", 0.6829, 0.3498, 0.3683], ["Sc", 0.9841, 0.5097, 0.4709], ["Al", 0.0458, 0.2349, 0.7832], ["O", 0.4583, 0.3653, 0.3281], ["N", 0.4912, 0.0093, 0.2201], ["Sc", 0.8584, 0.4047, 0.8026], ["O", 0.4899, 0.0334, 0.624], ["Al", 0.2554, 0.5476, 0.7689], ["Sc", 0.7627, 0.8007, 0.3964], ["N", 0.5066, 0.348, 0.6383], ["O", 0.0117, 0.2187, 0.7109], ["Al", 0.0705, 0.7312, 0.7858], ["Al", 0.0008, 0.6459, 0.5667], ["O", 0.4553, 0.1741, 0.423], ["O", 0.3428, 0.857, 0.4391], ["N", 0.4392, 0.1149, 0.3101], ["O", 0.6098, 0.5499, 0.812], ["O", 0.4331, 0.6898, 0.7672], ["O", 0.2684, 0.7447, 0.6435], ["N", 0.7043, 0.3058, 0.2677], ["O", 0.0463, 0.0711, 0.5877], ["N", 0.5857, 0.6631, 0.662], ["Al", 0.6106, 0.5295, 0.4744], ["Sc", 0.6769, 0.4162, 0.5628], ["Al", 0.8282, 0.1033, 0.7008], ["Al", 0.2153, 0.7037, 0.3056], ["O", 0.942, 0.4565, 0.7253], ["O", 0.2244, 0.5084, 0.6967], ["Al", 0.7856, 0.9437, 0.5001], ["O", 0.731, 0.2236, 0.5658], ["N", 0.1964, 0.9615, 0.6412], ["O", 0.5952, 0.3651, 0.4886], ["O", 0.0342, 0.0704, 0.8049], ["O", 0.7192, 0.9423, 0.6731], ["Sc", 0.5866, 0.7184, 0.8182], ["O", 0.3402, 0.2054, 0.5503], ["Al", 0.3351, 0.9283, 0.6588], ["Al", 0.0273, 0.7986, 0.6555], ["Sc", 0.5527, 0.6668, 0.5765], ["O", 0.6418, 0.9946, 0.5154], ["Al", 0.6325, 0.2919, 0.433], ["Al", 0.0409, 0.212, 0.5542], ["Sc", 0.2981, 0.17, 0.3408], ["Al", 0.3568, 0.246, 0.6951], ["Al", 0.0998, 0.4675, 0.3742], ["Sc", 0.7141, 0.1003, 0.8308], ["Sc", 0.1977, 0.002, 0.5595], ["Sc", 0.5176, 0.8574, 0.4589], ["Al", 0.1294, 0.3431, 0.6633], ["H", 0.502, 0.9339, 0.2041], ["H", 0.0469, 0.0738, 0.2879], ["H", 0.7196, 0.3473, 0.2311], ["H", 0.1479, 0.0635, 0.2452], ["H", 0.3541, 0.5493, 0.8835], ["H", 0.7823, 0.3042, 0.9025], ["H", 0.639, 0.277, 0.88], ["H", 0.9859, 0.3197, 0.8593]]}, "structure_after_r2scan": {"lattice_angstrom": [[11.424, 0.0, 0.0], [-5.712, 9.894, 0.0], [0.0, 0.0, 25.388]], "sites_fractional": [["W", 0.2037, 0.7079, 0.0451], ["Se", 0.8734, 0.3766, 0.9822], ["Se", 0.8718, 0.3759, 0.1121], ["W", 0.3709, 0.0417, 0.0463], ["Se", 0.0367, 0.7085, 0.9797], ["Se", 0.0388, 0.7092, 0.1117], ["W", 0.2041, 0.2079, 0.0462], ["Se", 0.8713, 0.8755, 0.9799], ["Se", 0.871, 0.8756, 0.1115], ["W", 0.3716, 0.5424, 0.0456], ["Se", 0.0383, 0.2085, 0.9801], ["Se", 0.0374, 0.2074, 0.1121], ["W", 0.5376, 0.8757, 0.0456], ["Se", 0.2044, 0.5408, 0.9797], ["Se", 0.2057, 0.5431, 0.1116], ["W", 0.5381, 0.3749, 0.0463], ["Se", 0.2046, 0.042, 0.9801], ["Se", 0.2043, 0.0414, 0.1121], ["W", 0.7045, 0.7087, 0.0458], ["Se", 0.3712, 0.3742, 0.9804], ["Se", 0.3711, 0.3756, 0.1117], ["W", 0.8709, 0.0422, 0.0457], ["Se", 0.5384, 0.7094, 0.9799], ["Se", 0.5378, 0.7092, 0.1115], ["W", 0.7034, 0.2083, 0.0466], ["Se", 0.3709, 0.8757, 0.9796], ["Se", 0.3694, 0.8736, 0.1111], ["W", 0.8712, 0.5434, 0.0464], ["Se", 0.5369, 0.2081, 0.9809], ["Se", 0.5368, 0.2076, 0.1128], ["W", 0.0379, 0.8753, 0.0458], ["Se", 0.7043, 0.5415, 0.9801], ["Se", 0.7042, 0.5424, 0.1121], ["W", 0.0395, 0.3749, 0.0465], ["Se", 0.7044, 0.0436, 0.9799], ["Se", 0.7039, 0.0415, 0.1119], ["O", 0.8501, 0.5009, 0.5388], ["Sc", 0.3331, 0.2264, 0.4736], ["O", 0.2052, 0.0085, 0.4814], ["N", 0.9371, 0.8032, 0.3632], ["Al", 0.7847, 0.0893, 0.365], ["O", 0.1083, 0.5957, 0.543], ["O", 0.2231, 0.2518, 0.652], ["O", 0.046, 0.7455, 0.7238], ["Al", 0.847, 0.2917, 0.6168], ["O", 0.4262, 0.3938, 0.7349], ["N", 0.6001, 0.9855, 0.3996], ["N", 0.1735, 0.6459, 0.7853], ["N", 0.1236, 0.0515, 0.2898], ["Sc", 0.2832, 0.4746, 0.4937], ["N", 0.7087, 0.2701, 0.8675], ["O", 0.758, 0.3789, 0.6392], ["Al", 0.8997, 0.8895, 0.595], ["Al", 0.2087, 0.8501, 0.4785], ["O", 0.7243, 0.5484, 0.7157], ["Al", 0.1836, 0.0504, 0.7938], ["O", 0.8902, 0.6039, 0.8101], ["Sc", 0.6323, 0.989, 0.6022], ["O", 0.0961, 0.4241, 0.4522], ["Sc", 0.0613, 0.9611, 0.4236], ["Sc", 0.3493, 0.8426, 0.7914], ["Al", 0.3635, 0.9458, 0.2744], ["N", 0.4274, 0.4543, 0.452], ["N", 0.6704, 0.2921, 0.753], ["Sc", 0.4175, 0.9903, 0.3852], ["O", 0.1768, 0.1706, 0.409], ["N", 0.6971, 0.0211, 0.3012], ["O", 0.4063, 0.8904, 0.7212], ["Al", 0.8388, 0.9421, 0.8053], ["O", 0.7904, 0.0504, 0.7727], ["O", 0.3618, 0.4692, 0.5756], ["Al", 0.6265, 0.1086, 0.2655], ["O", 0.2622, 0.4979, 0.372], ["O", 0.8896, 0.1304, 0.5076], ["Al", 0.0957, 0.0471, 0.6665], ["Sc", 0.4344, 0.5129, 0.3721], ["Sc", 0.4014, 0.3892, 0.8128], ["O", 0.8752, 0.0187, 0.4018], ["O", 0.2082, 0.9612, 0.3731], ["Al", 0.7558, 0.6191, 0.7814], ["Al", 0.7417, 0.7952, 0.6961], ["O", 0.2666, 0.8714, 0.5455], ["Al", 0.5641, 0.2908, 0.3157], ["O", 0.3589, 0.1879, 0.8127], ["Al", 0.7822, 0.4329, 0.7053], ["O", 0.1598, 0.2647, 0.5068], ["Al", 0.9204, 0.6601, 0.4045], ["N", 0.9251, 0.2628, 0.8282], ["Al", 0.3574, 0.3231, 0.5992], ["Al", 0.5586, 0.8693, 0.3366], ["N", 0.9174, 0.8829, 0.6679], ["O", 0.1716, 0.8217, 0.2792], ["N", 0.01, 0.3019, 0.6084], ["O", 0.2075, 0.3714, 0.7961], ["O", 0.1829, 0.1105, 0.7296], ["N", 0.7641, 0.6325, 0.4436], ["Sc", 0.5761, 0.1987, 0.6671], ["N", 0.9639, 0.7847, 0.568], ["O", 0.9886, 0.6263, 0.6397], ["O", 0.4892, 0.7949, 0.6066], ["O", 0.4142, 0.5452, 0.8642], ["Al", 0.0853, 0.8836, 0.3205], ["O", 0.5096, 0.0348, 0.8145], ["Al", 0.557, 0.4927, 0.687], ["N", 0.3814, 0.8238, 0.3201], ["O", 0.6376, 0.5658, 0.5469], ["Sc", 0.4666, 0.7576, 0.6851], ["O", 0.1797, 0.8952, 0.8081], ["O", 0.4154, 0.1275, 0.7169], ["O", 0.7485, 0.1576, 0.6627], ["O", 0.5759, 0.724, 0.3587], ["O", 0.0874, 0.5302, 0.3103], ["O", 0.7041, 0.9027, 0.8532], ["Sc", 0.8615, 0.3871, 0.3349], ["N", 0.0324, 0.7341, 0.4642], ["O", 0.9127, 0.9049, 0.4834], ["Al", 0.8933, 0.7415, 0.4983], ["N", 0.9368, 0.2712, 0.3685], ["N", 0.7605, 0.7808, 0.7707], ["O", 0.7628, 0.2786, 0.4614], ["Sc", 0.1027, 0.6059, 0.6972], ["O", 0.7544, 0.8883, 0.5723], ["Al", 0.7458, 0.1595, 0.5057], ["Al", 0.5004, 0.1682, 0.7801], ["O", 0.3955, 0.6745, 0.5156], ["O", 0.6556, 0.7969, 0.4675], ["Sc", 0.0238, 0.2137, 0.431], ["N", 0.9621, 0.5262, 0.3942], ["Sc", 0.293, 0.7231, 0.5697], ["O", 0.6768, 0.3418, 0.3703], ["Sc", 0.9725, 0.4994, 0.4739], ["Al", 0.0378, 0.2248, 0.7875], ["O", 0.4532, 0.3582, 0.3311], ["N", 0.4853, 0.0032, 0.22], ["Sc", 0.8479, 0.3922, 0.8028], ["O", 0.4811, 0.0237, 0.629], ["Al", 0.2475, 0.5372, 0.7705], ["Sc", 0.7572, 0.7954, 0.3999], ["N", 0.4965, 0.3383, 0.6431], ["O", 0.9958, 0.2008, 0.7153], ["Al", 0.0619, 0.7206, 0.79], ["Al", 0.9891, 0.6356, 0.5711], ["O", 0.4449, 0.1689, 0.4229], ["O", 0.3363, 0.8482, 0.4429], ["N", 0.4367, 0.1073, 0.3121], ["O", 0.6008, 0.5387, 0.8164], ["O", 0.4259, 0.6831, 0.7714], ["O", 0.2674, 0.7413, 0.6502], ["N", 0.7, 0.2997, 0.2696], ["O", 0.0413, 0.0624, 0.5898], ["N", 0.5788, 0.6542, 0.6653], ["Al", 0.6033, 0.5227, 0.4769], ["Sc", 0.6652, 0.4065, 0.5654], ["Al", 0.8106, 0.0854, 0.7063], ["Al", 0.2083, 0.6972, 0.3084], ["O", 0.9317, 0.4475, 0.7278], ["O", 0.2, 0.4858, 0.7018], ["Al", 0.7789, 0.9365, 0.5032], ["O", 0.7227, 0.2085, 0.5679], ["N", 0.1863, 0.9532, 0.6461], ["O", 0.5846, 0.3559, 0.4908], ["O", 0.0248, 0.06, 0.8106], ["O", 0.6866, 0.9187, 0.6832], ["Sc", 0.5773, 0.7066, 0.8228], ["O", 0.334, 0.1977, 0.5543], ["Al", 0.3265, 0.9227, 0.665], ["Al", 0.0183, 0.791, 0.6604], ["Sc", 0.536, 0.6528, 0.5784], ["O", 0.6321, 0.9855, 0.5165], ["Al", 0.6227, 0.2849, 0.4346], ["Al", 0.0333, 0.2011, 0.5561], ["Sc", 0.2982, 0.1625, 0.3471], ["Al", 0.3464, 0.2362, 0.6999], ["Al", 0.0916, 0.4601, 0.3781], ["Sc", 0.7037, 0.0873, 0.8367], ["Sc", 0.1912, 0.9951, 0.5639], ["Sc", 0.5093, 0.8442, 0.4608], ["Al", 0.1129, 0.3266, 0.6675], ["H", 0.4991, 0.9293, 0.2039], ["H", 0.0481, 0.0737, 0.2943], ["H", 0.7188, 0.343, 0.2333], ["H", 0.1495, 0.067, 0.2511], ["H", 0.3357, 0.5398, 0.8806], ["H", 0.7668, 0.3073, 0.9005], ["H", 0.6198, 0.2647, 0.8772], ["H", 0.9718, 0.3109, 0.8626]]}, "definitions": "The barrier for holes is the channel's valence edge less the insulator's, and that for electrons is the insulator's conduction edge less the channel's. By our own rule, the glass's valence edge passes over one filled level for every 20 anions, which in oxides usually puts it 0.2 to 0.7 eV under the highest, and with nitrogen can put it further. Its conduction edge passes over up to as many empty levels that are spread over fewer than ten atoms.", "run_times": ["r²SCAN and HSE06 on the channel in our DFT code, 2 runs (3 to 12 atoms): 24 to 45 s each on 16 vCPUs (AMD EPYC, Intel Xeon).", "melt, quench and vibrations of the glass with PET-MAD, 6 runs (120 atoms): 2,406 to 2,623 s each on 4 vCPUs (AMD EPYC).", "r²SCAN relaxation of the glass in our DFT code, 6 runs (120 atoms): 150 to 354 s each on 16 vCPUs (AMD EPYC).", "levels of the glass in our DFT code, once with HSE06 and twice with dielectric-dependent PBE0, 6 runs (120 atoms): 215 to 368 s each on 16 vCPUs (AMD EPYC, Intel Xeon).", "melt and quench of the film with PET-MAD, 16 runs (150 atoms): 1,250 to 2,654 s each on 4 vCPUs (AMD EPYC, Intel Xeon).", "relaxation of the sheet on the film with PET-MAD and D3, 16 runs (186 atoms): 527 to 788 s each on 4 vCPUs (AMD EPYC).", "r²SCAN+rVV10 relaxation of the stack in our DFT code, 16 runs (186 atoms): 102 to 157 s each on 16 vCPUs (AMD EPYC)."]}